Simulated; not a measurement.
{"subject": "Diffusion of Mo along the coincidence interface of Ir(111) with N-terminated TiN(111)", "series": ["Solutes and the host's own atoms diffusing along the coincidence interface of Ir(111) with N-terminated TiN(111), in which the moving element changes", "Diffusion of Mo along interfaces of Ir (fcc), in which the liner or cap changes"], "method": "Plane-wave PAW r²SCAN, at a cutoff of 570 eV, with no spin–orbit coupling, zero-point energy, tunnelling or entropy. The periodic cell has 184 sites and one defect, 10.9 Å from its images. Its size is fixed, as are the atoms at its second interface, 12.8 Å away through the Ir and 9.0 Å on the other side. The perfect crystal's cell has 108 sites, and meshes that are about as dense. A learned potential proposed the defect's forms and the hops between them, some of several atoms at once, from 4.5 Å into the Ir, where heights are negative, to 1.0 Å beyond the interface. The guest wasn't tried on the sites of the TiN or inside that, where it may lie lower. An optimiser of ours then relaxed on r²SCAN's forces the forms that might be lowest, and the forms and saddles of the lowest routes, aiming at 0.03 eV/Å, on 4 k-points and with a Gaussian smearing of 0.25 eV. Those runs had no spin. It passed by those of the host's hops that the potential, corrected by the case's DFT results, put about 0.3 eV or more under their route's top. For some lesser hop it found only a path that stays under the route's top, and no saddle. Hops in which atoms pass from site to site in a ring round the cell were left out. Each relaxed hop was traced from end to end, in steps that move no atom by more than about 1 Å, so a short one may have no points but its ends and its top. No frequencies were calculated. Each energy is a single point on 25 k-points, with a search for lower electronic states, extrapolated from a smearing of 0.15 eV. There the program solves a few k-points and interpolates to the rest, and the search's trials take a coarser mesh. The other methods are such single points on r²SCAN's deciding structures, on 25 k-points, scaled to their own volume of Ir: PBEsol (480 eV, lengths × 0.9959) and RPBE (480 eV, lengths × 1.011). Lengths, charges and moments are r²SCAN's. A route is a chain of hops that carries Mo on without end, at least partly along the named direction, and its migration barrier is its highest point over that defect's lowest form. A guest and its vacancy or extra atom travel together, within about half the cell's width, so routes on which they part are left out. Each activation energy counts from the lowest state in its own cell, so where the interface binds the mover it can have a higher one than the crystal and still carry more. An activation energy adds the cost of forming that defect from the lowest state of Mo in the same cell, with the host's atoms taken from or given to the perfect crystal.", "known_errors": "In random cases without a gap, a second search, twice as hard and on another potential, changed the easiest direction's value by 0.03 eV on average (2% of the mean value), and by over 0.1 eV in 4 of 32, and the other direction's by 0.02 eV on average (1% of the mean value), and by over 0.1 eV in 3 of 32. In tests, mostly of metals' grain boundaries, a new search in a cell of about twice the area changed the easiest direction's value by 0.15 eV on average (8% of the mean value), and by over 0.1 eV in 7 of 12, and the other direction's by 0.13 eV on average (6% of the mean value), and by over 0.1 eV in 3 of 11. One ordered boundary or interface at 0 K isn't a real one, which is more disordered and has many routes.", "lab_check": "This sort missed its lab check, of activation energies along wires' interfaces. Differences between liners or caps were off by 0.39 eV, or 128% of their measured size. Real liners and caps are often amorphous, and ours are crystals.", "clean_interface": {"method": "r²SCAN", "surface_cells_of_wire_and_partner": [16, 13], "angle_between_their_shortest_lattice_vectors_deg": 13.9, "wire_strain_percent": 0, "partner_principal_strains_percent": [0.8, 0.8], "wire_thickness_A": 12.8, "partner_thickness_A": 8.9, "wire_atoms_in_a_full_layer": 16, "wire_atoms_added_at_the_interface": -3, "wires_outer_layers": [{"atoms": 13, "spacing_from_the_partners_first_layer_A": 1.87}], "pairs_across_the_interface": {"Ir-N": {"shortest_A": 1.98, "within_2.54_A": {"pairs_per_nm2": 12.7, "mean_A": 2.0}}, "Ir-Ti": {"shortest_A": 2.95, "within_3.61_A": {"pairs_per_nm2": 29.3, "mean_A": 3.27}}}, "work_of_separation_J_m2": 2.52, "parted_face": "The faces keep the interface's own arrangement or number of atoms, so they aren't both perfect.", "work_of_adhesion_against_a_perfect_face_J_m2": 1.86, "work_of_parting_one_layer_within_the_wire_J_m2": 4.74, "found_by": "learned potentials' searches over translations and the number of the wire's atoms, with the lowest forms relaxed in r²SCAN. The orientation and termination were chosen, and the interface was kept sharp."}, "in_the_perfect_crystal": [{"defect": "Mo on a site", "searched": {"PET-MAD": {"starts": 5, "forms": 1}, "r²SCAN": {"forms": 1}}, "forms": [{"form": "A", "Mo": {"neighbours_A": {"Ir": [2.7, 2.7, 2.7, 2.7, 2.7, 2.7, 2.7, 2.7, 2.7, 2.7, 2.7, 2.71]}, "next_atom_beyond_those_A": 3.84, "Voronoi_volume_A3": 14.0, "from_the_nearest_Ir_site_A": 0.0, "Bader_charge_e": 1.23}, "over_the_lowest_form_eV": {"r²SCAN": 0.0}}], "lowest_form_over_the_lowest_state_of_Mo_here_eV": {"r²SCAN": 0.0, "PBEsol": 0.0, "RPBE": 0.0}}, {"defect": "Mo in place of Ir, with one Ir vacancy", "searched": {"PET-MAD": {"starts": 20, "forms": 6, "paths": 12}, "r²SCAN": {"forms": 4, "paths": 2}}, "forms": [{"form": "A", "Mo": {"neighbours_A": {"Ir": [2.68, 2.68, 2.68, 2.68, 2.71, 2.71, 2.71, 2.72, 2.72, 2.72, 2.72, 2.76]}, "next_atom_beyond_those_A": 3.82, "Voronoi_volume_A3": 14.0, "from_the_nearest_Ir_site_A": 0.04, "Bader_charge_e": 1.24}, "emptiest_Ir_site_before_it_was_emptied": {"neighbours_A": {"Ir": [2.72, 2.72, 2.72, 2.72, 2.72, 2.72, 2.72, 2.72, 2.72, 2.72, 2.72, 2.72]}, "next_atom_beyond_those_A": 3.84, "Voronoi_volume_A3": 14.2}, "nearest_atom_to_that_site_now_A": 2.68, "Mo_to_that_A": 5.39, "over_the_lowest_form_eV": {"r²SCAN": 0.0}}, {"form": "B", "Mo": {"neighbours_A": {"Ir": [2.7, 2.7, 2.7, 2.7, 2.7, 2.7, 2.7, 2.71, 2.71, 2.71, 2.71, 2.71]}, "next_atom_beyond_those_A": 3.84, "Voronoi_volume_A3": 14.0, "from_the_nearest_Ir_site_A": 0.0, "Bader_charge_e": 1.23}, "emptiest_Ir_site_before_it_was_emptied": {"neighbours_A": {"Ir": [2.72, 2.72, 2.72, 2.72, 2.72, 2.72, 2.72, 2.72, 2.72, 2.72, 2.72, 2.72]}, "next_atom_beyond_those_A": 3.84, "Voronoi_volume_A3": 14.2}, "nearest_atom_to_that_site_now_A": 2.66, "Mo_to_that_A": 7.19, "over_the_lowest_form_eV": {"r²SCAN": 0.05}}, {"form": "C", "Mo": {"neighbours_A": {"Ir": [2.66, 2.66, 2.66, 2.66, 2.69, 2.69, 2.71, 2.73, 2.73, 2.73, 2.73]}, "next_atom_beyond_those_A": 3.77, "Voronoi_volume_A3": 15.0, "from_the_nearest_Ir_site_A": 0.05, "Bader_charge_e": 1.23}, "emptiest_Ir_site_before_it_was_emptied": {"neighbours_A": {"Ir": [2.72, 2.72, 2.72, 2.72, 2.72, 2.72, 2.72, 2.72, 2.72, 2.72, 2.72, 2.72]}, "next_atom_beyond_those_A": 3.84, "Voronoi_volume_A3": 14.2}, "nearest_atom_to_that_site_now_A": 2.67, "Mo_to_that_A": 2.67, "over_the_lowest_form_eV": {"r²SCAN": 0.25}}], "lowest_form_over_the_lowest_state_of_Mo_here_eV": {"r²SCAN": 1.59, "PBEsol": 1.84, "RPBE": 1.51}, "main_hops": [{"hop": 1, "between_forms": ["C", "C"], "atoms_that_move_A": [["Mo", 2.61]], "Mo_at_the_top": {"neighbours_A": {"Ir": [2.46, 2.46, 2.46, 2.46, 2.94, 2.95, 2.95, 2.95]}, "next_atom_beyond_those_A": 3.58, "Voronoi_volume_A3": 17.7, "Bader_charge_e": 1.22, "moment_muB": 0.59}, "top_over_its_two_ends_eV": {"r²SCAN": [2.79, 2.79]}, "top_over_the_lowest_form_eV": {"r²SCAN": 3.04}}], "lowest_route_in_any_direction": {"hops_in_a_repeat": 5, "repeat_A": 2.72, "highest_hop": 1, "migration_barrier_eV": {"r²SCAN": 3.04, "PBEsol": 3.12, "RPBE": 2.86}}}, {"defect": "Mo as an interstitial, or on a site beside an interstitial Ir atom", "not_calculated": "The learned potential put this defect's forms, and any routes that it found, over 1 eV above another's."}], "at_the_interface": [{"defect": "Mo on a site", "searched": {"PET-MAD": {"starts": 45, "forms": 29}, "r²SCAN": {"forms": 6}}, "forms": [{"form": "A", "Mo": {"height_A": -0.9, "neighbours_A": {"N": [1.95]}, "next_atom_beyond_those_A": 2.54, "Voronoi_volume_A3": 15.3, "from_the_nearest_Ir_site_A": 0.07, "Bader_charge_e": 1.41}, "over_the_lowest_form_eV": {"r²SCAN": 0.0}}, {"form": "B", "Mo": {"height_A": -0.95, "neighbours_A": {"N": [1.99]}, "next_atom_beyond_those_A": 2.61, "Voronoi_volume_A3": 13.3, "from_the_nearest_Ir_site_A": 0.01, "Bader_charge_e": 1.4}, "over_the_lowest_form_eV": {"r²SCAN": 0.02}}, {"form": "C", "Mo": {"height_A": -0.83, "neighbours_A": {"N": [1.98]}, "next_atom_beyond_those_A": 2.6, "Voronoi_volume_A3": 14.3, "from_the_nearest_Ir_site_A": 0.17, "Bader_charge_e": 1.43}, "over_the_lowest_form_eV": {"r²SCAN": 0.08}}], "lowest_form_over_the_lowest_state_of_Mo_here_eV": {"r²SCAN": 0.4, "RPBE": 0.24}}, {"defect": "Mo in place of Ir, with one Ir vacancy", "searched": {"PET-MAD": {"starts": 292, "forms": 341, "paths": 467}, "r²SCAN": {"forms": 24, "paths": 15, "further_tops_looked_at": 7}}, "forms": [{"form": "A", "Mo": {"height_A": -0.89, "neighbours_A": {"N": [1.95]}, "next_atom_beyond_those_A": 2.53, "Voronoi_volume_A3": 15.5, "from_the_nearest_Ir_site_A": 0.1, "Bader_charge_e": 1.41}, "emptiest_Ir_site_before_it_was_emptied": {"height_A": -0.94, "neighbours_A": {"N": [2.04]}, "next_atom_beyond_those_A": 2.52, "Voronoi_volume_A3": 15.8}, "nearest_atom_to_that_site_now_A": 2.22, "Mo_to_that_A": 2.8, "over_the_lowest_form_eV": {"r²SCAN": 0.0}}, {"form": "B", "Mo": {"height_A": -0.92, "neighbours_A": {"N": [1.95]}, "next_atom_beyond_those_A": 2.54, "Voronoi_volume_A3": 15.6, "from_the_nearest_Ir_site_A": 0.07, "Bader_charge_e": 1.4}, "emptiest_Ir_site_before_it_was_emptied": {"height_A": -0.94, "neighbours_A": {"N": [2.04]}, "next_atom_beyond_those_A": 2.52, "Voronoi_volume_A3": 15.8}, "nearest_atom_to_that_site_now_A": 2.22, "Mo_to_that_A": 2.78, "over_the_lowest_form_eV": {"r²SCAN": 0.06}}, {"form": "C", "Mo": {"height_A": -0.94, "neighbours_A": {"N": [1.98]}, "next_atom_beyond_those_A": 2.59, "Voronoi_volume_A3": 14.4, "from_the_nearest_Ir_site_A": 0.02, "Bader_charge_e": 1.39}, "emptiest_Ir_site_before_it_was_emptied": {"height_A": -0.94, "neighbours_A": {"N": [1.98]}, "next_atom_beyond_those_A": 2.57, "Voronoi_volume_A3": 15.8}, "nearest_atom_to_that_site_now_A": 2.05, "Mo_to_that_A": 2.68, "over_the_lowest_form_eV": {"r²SCAN": 0.54}}, {"form": "D", "Mo": {"height_A": -0.96, "neighbours_A": {"N": [1.97]}, "next_atom_beyond_those_A": 2.59, "Voronoi_volume_A3": 14.3, "from_the_nearest_Ir_site_A": 0.04, "Bader_charge_e": 1.4}, "emptiest_Ir_site_before_it_was_emptied": {"height_A": -0.93, "neighbours_A": {"N": [2.02]}, "next_atom_beyond_those_A": 2.6, "Voronoi_volume_A3": 14.0}, "nearest_atom_to_that_site_now_A": 2.01, "Mo_to_that_A": 2.78, "over_the_lowest_form_eV": {"r²SCAN": 0.62}}, {"form": "E", "Mo": {"height_A": -0.95, "neighbours_A": {"N": [1.99]}, "next_atom_beyond_those_A": 2.6, "Voronoi_volume_A3": 14.1, "from_the_nearest_Ir_site_A": 0.02, "Bader_charge_e": 1.4}, "emptiest_Ir_site_before_it_was_emptied": {"height_A": -0.94, "neighbours_A": {"N": [1.99]}, "next_atom_beyond_those_A": 2.65, "Voronoi_volume_A3": 13.6}, "nearest_atom_to_that_site_now_A": 2.01, "Mo_to_that_A": 2.76, "over_the_lowest_form_eV": {"r²SCAN": 0.83}}, {"form": "F", "Mo": {"height_A": -0.77, "neighbours_A": {"N": [2.04, 2.34]}, "next_atom_beyond_those_A": 2.64, "Voronoi_volume_A3": 14.4, "from_the_nearest_Ir_site_A": 0.34, "Bader_charge_e": 1.42}, "emptiest_Ir_site_before_it_was_emptied": {"height_A": -0.94, "neighbours_A": {"N": [1.99]}, "next_atom_beyond_those_A": 2.66, "Voronoi_volume_A3": 13.6}, "nearest_atom_to_that_site_now_A": 1.97, "Mo_to_that_A": 2.63, "over_the_lowest_form_eV": {"r²SCAN": 0.97}}], "lowest_form_over_the_lowest_state_of_Mo_here_eV": {"r²SCAN": 1.1, "RPBE": 0.72}, "main_hops": [{"hop": 1, "between_forms": ["D", "F"], "atoms_that_move_A": [["Mo", 2.67]], "Mo_at_the_top": {"height_A": -0.77, "neighbours_A": {"N": [1.93]}, "next_atom_beyond_those_A": 2.37, "Voronoi_volume_A3": 15.2, "Bader_charge_e": 1.48}, "top_over_its_two_ends_eV": {"r²SCAN": [1.58, 1.23]}, "top_over_the_lowest_form_eV": {"r²SCAN": 2.2}}, {"hop": 2, "between_forms": ["one that isn't listed", "one that isn't listed"], "atoms_that_move_A": [["Ir", 2.93]], "Ir_at_the_top": {"height_A": -1.51, "neighbours_A": {"Ir": [2.45, 2.47, 2.56, 2.63], "Mo": [2.53]}, "next_atom_beyond_those_A": 2.94, "Voronoi_volume_A3": 17.3, "Bader_charge_e": -0.05}, "top_over_the_lowest_form_eV": {"r²SCAN": 2.35}}, {"hop": 3, "between_forms": ["C", "E"], "atoms_that_move_A": [["Ir", 2.68]], "Ir_at_the_top": {"height_A": -0.83, "neighbours_A": {"N": [1.97]}, "next_atom_beyond_those_A": 2.49, "Voronoi_volume_A3": 16.2, "Bader_charge_e": 0.15}, "top_over_its_two_ends_eV": {"r²SCAN": [1.91, 1.61]}, "top_over_the_lowest_form_eV": {"r²SCAN": 2.44}}], "lowest_route_along_[-101]": {"hops_in_a_repeat": 24, "repeat_A": {"[-101]": 5.44, "[1-21]": 9.42}, "highest_hop": 3, "migration_barrier_eV": {"r²SCAN": 2.44, "PBEsol": 2.45, "RPBE": 2.3}}, "lowest_route_along_[1-21]": {"hops_in_a_repeat": 24, "repeat_A": {"[-101]": 5.44, "[1-21]": 9.42}, "highest_hop": 3, "migration_barrier_eV": {"r²SCAN": 2.44, "PBEsol": 2.45, "RPBE": 2.3}}}, {"defect": "Mo as an interstitial, or on a site beside an interstitial Ir atom", "searched": {"PET-MAD": {"starts": 328, "forms": 174, "paths": 628}, "r²SCAN": {"forms": 42, "paths": 29, "further_tops_looked_at": 10}}, "forms": [{"form": "A", "Mo": {"height_A": -0.5, "neighbours_A": {"N": [2.09, 2.1, 2.3]}, "next_atom_beyond_those_A": 2.61, "Voronoi_volume_A3": 13.3, "from_the_nearest_Ir_site_A": 2.5, "Bader_charge_e": 1.46}, "over_the_lowest_form_eV": {"r²SCAN": 0.0}}, {"form": "B", "Mo": {"height_A": -0.5, "neighbours_A": {"N": [2.07, 2.1]}, "next_atom_beyond_those_A": 2.35, "Voronoi_volume_A3": 13.3, "from_the_nearest_Ir_site_A": 2.43, "Bader_charge_e": 1.47}, "host_atoms_well_off_their_sites": 1, "over_the_lowest_form_eV": {"r²SCAN": 0.1}}, {"form": "C", "Mo": {"height_A": -0.77, "neighbours_A": {"N": [2.14, 2.16]}, "next_atom_beyond_those_A": 2.56, "Voronoi_volume_A3": 13.0, "from_the_nearest_Ir_site_A": 0.57, "Bader_charge_e": 1.45}, "Ir_atom_farthest_off_a_site": {"height_A": -0.89, "neighbours_A": {"N": [2.16]}, "next_atom_beyond_those_A": 2.6, "Voronoi_volume_A3": 14.1, "from_the_nearest_Ir_site_A": 2.19}, "Mo_to_that_A": 2.67, "host_atoms_well_off_their_sites": 2, "over_the_lowest_form_eV": {"r²SCAN": 0.61}}, {"form": "D", "Mo": {"height_A": -0.59, "neighbours_A": {"N": [2.16, 2.18, 2.23]}, "next_atom_beyond_those_A": 2.56, "Voronoi_volume_A3": 13.1, "from_the_nearest_Ir_site_A": 2.45, "Bader_charge_e": 1.46}, "host_atoms_well_off_their_sites": 1, "over_the_lowest_form_eV": {"r²SCAN": 0.64}}, {"form": "E", "Mo": {"height_A": -0.85, "neighbours_A": {"N": [1.97]}, "next_atom_beyond_those_A": 2.59, "Voronoi_volume_A3": 14.0, "from_the_nearest_Ir_site_A": 0.14, "Bader_charge_e": 1.35}, "Ir_atom_farthest_off_a_site": {"height_A": -1.02, "neighbours_A": {"Ir": [2.56, 2.57, 2.58, 2.63, 2.65, 2.65, 2.81, 2.87, 2.89], "N": [2.58, 2.62, 2.63], "Ti": [2.95]}, "next_atom_beyond_those_A": 3.77, "Voronoi_volume_A3": 13.4, "from_the_nearest_Ir_site_A": 2.42}, "Mo_to_that_A": 5.33, "host_atoms_well_off_their_sites": 2, "over_the_lowest_form_eV": {"r²SCAN": 1.29}}, {"form": "F", "Mo": {"height_A": -0.96, "neighbours_A": {"N": [2.28, 2.36, 2.78], "Ir": [2.6, 2.64, 2.64, 2.66, 2.67, 2.73], "Ti": [2.93]}, "next_atom_beyond_those_A": 3.71, "Voronoi_volume_A3": 15.7, "from_the_nearest_Ir_site_A": 1.35, "Bader_charge_e": 1.38}, "Ir_atom_farthest_off_a_site": {"height_A": -0.92, "neighbours_A": {"N": [2.03]}, "next_atom_beyond_those_A": 2.5, "Voronoi_volume_A3": 15.0, "from_the_nearest_Ir_site_A": 1.87}, "Mo_to_that_A": 2.64, "host_atoms_well_off_their_sites": 3, "over_the_lowest_form_eV": {"r²SCAN": 1.54}}], "lowest_form_over_the_lowest_state_of_Mo_here_eV": {"r²SCAN": 0.0, "PBEsol": 0.0, "RPBE": 0.0}, "main_hops": [{"hop": 1, "between_forms": ["one that isn't listed", "one that isn't listed"], "atoms_that_move_A": [["Ir", 1.99], ["Ir", 1.28]], "Ir_at_the_top": {"height_A": -0.87, "neighbours_A": {"N": [1.94]}, "next_atom_beyond_those_A": 2.46, "Voronoi_volume_A3": 16.8, "Bader_charge_e": 0.21}, "top_over_the_lowest_form_eV": {"r²SCAN": 2.42}}, {"hop": 2, "between_forms": ["one that isn't listed", "one that isn't listed"], "atoms_that_move_A": [["Ir", 2.81]], "Ir_at_the_top": {"height_A": -1.02, "neighbours_A": {"N": [2.03]}, "next_atom_beyond_those_A": 2.47, "Voronoi_volume_A3": 16.3, "Bader_charge_e": 0.21}, "top_over_the_lowest_form_eV": {"r²SCAN": 2.43}}, {"hop": 3, "between_forms": ["one that isn't listed", "one that isn't listed"], "atoms_that_move_A": [["Mo", 2.6], ["Ir", 2.16]], "Mo_at_the_top": {"height_A": -0.61, "neighbours_A": {"N": [2.07, 2.14], "Ir": [2.31, 2.44, 2.44]}, "next_atom_beyond_those_A": 2.67, "Voronoi_volume_A3": 13.3, "Bader_charge_e": 1.44}, "top_over_the_lowest_form_eV": {"r²SCAN": 2.45}}, {"hop": 4, "between_forms": ["one that isn't listed", "one that isn't listed"], "atoms_that_move_A": [["Mo", 1.96], ["Ir", 1.85], ["Ir", 1.4]], "Mo_at_the_top": {"height_A": -0.86, "neighbours_A": {"N": [1.94]}, "next_atom_beyond_those_A": 2.43, "Voronoi_volume_A3": 14.5, "Bader_charge_e": 1.42}, "top_over_the_lowest_form_eV": {"r²SCAN": 2.46}}, {"hop": 5, "between_forms": ["one that isn't listed", "one that isn't listed"], "atoms_that_move_A": [["Mo", 2.36]], "Mo_at_the_top": {"height_A": -0.98, "neighbours_A": {"N": [1.94]}, "next_atom_beyond_those_A": 2.43, "Voronoi_volume_A3": 16.5, "Bader_charge_e": 1.35, "moment_muB": 0.46}, "top_over_the_lowest_form_eV": {"r²SCAN": 2.49}}, {"hop": 6, "between_forms": ["D", "C"], "atoms_that_move_A": [["Mo", 2.41], ["Ir", 2.15]], "Mo_at_the_top": {"height_A": -0.54, "neighbours_A": {"N": [2.0, 2.18], "Ir": [2.34, 2.44, 2.51]}, "next_atom_beyond_those_A": 2.67, "Voronoi_volume_A3": 13.2, "Bader_charge_e": 1.49}, "top_over_its_two_ends_eV": {"r²SCAN": [1.87, 1.89]}, "top_over_the_lowest_form_eV": {"r²SCAN": 2.5}}, {"hop": 7, "between_forms": ["F", "E"], "atoms_that_move_A": [["Ir", 1.96], ["Mo", 1.47], ["Ir", 0.81]], "Mo_at_the_top": {"height_A": -0.95, "neighbours_A": {"N": [2.07, 2.65], "Ir": [2.38, 2.52, 2.56, 2.63, 2.67]}, "next_atom_beyond_those_A": 2.92, "Voronoi_volume_A3": 14.8, "Bader_charge_e": 1.4}, "top_over_its_two_ends_eV": {"r²SCAN": [0.98, 1.23]}, "top_over_the_lowest_form_eV": {"r²SCAN": 2.52}}], "lowest_route_along_[-101]": {"hops_in_a_repeat": 23, "repeat_A": {"[-101]": 10.88, "[1-21]": 0.0}, "highest_hop": 6, "migration_barrier_eV": {"r²SCAN": 2.5, "PBEsol": 2.82, "RPBE": 2.3}}, "lowest_route_along_[1-21]": {"highest_hop": 7, "migration_barrier_eV": {"r²SCAN": 2.52, "PBEsol": 2.88, "RPBE": 2.35}}}], "result": {"in the perfect crystal": {"carried_in_r²SCAN_by": "Mo in place of Ir, with one Ir vacancy", "activation_energy_eV": {"r²SCAN": 4.63, "PBEsol": 4.96, "RPBE": 4.38}}, "along [-101]": {"carried_in_r²SCAN_by": "Mo as an interstitial, or on a site beside an interstitial Ir atom", "activation_energy_eV": {"r²SCAN": 2.5, "PBEsol": 2.82, "RPBE": 2.3}}, "along [1-21]": {"carried_in_r²SCAN_by": "Mo as an interstitial, or on a site beside an interstitial Ir atom", "activation_energy_eV": {"r²SCAN": 2.52, "PBEsol": 2.88, "RPBE": 2.35}}, "segregation_energy_eV_negative_if_bound": {"r²SCAN": -0.65, "RPBE": -0.47}, "easiest_top_over_the_lowest_state_in_the_perfect_crystal_eV": {"r²SCAN": 1.86, "RPBE": 1.82}, "easiest_direction_less_the_perfect_crystal_eV": {"r²SCAN": -2.13, "PBEsol": -2.15, "RPBE": -2.08}, "with_the_segregation_energy_counted": {"about": "That difference plus the segregation energy is the change in the activation energy of the flux of Mo, while it's dilute and in equilibrium with the perfect crystal. A strongly bound one soon fills its sites, and then gains less.", "easiest_direction_less_the_perfect_crystal_eV": {"r²SCAN": -2.77, "PBEsol": -3.29, "RPBE": -2.55}, "agreement": "The methods agree on the sign. In r²SCAN, PBEsol and RPBE that flux has a lower activation energy along the interface. They span 0.74 eV, or 22% of the largest."}, "log10_rates": {"about": "The common logarithm of (kT/h) exp(−E/kT), per second, with that activation energy as E. The prefactor is assumed, and entropies and correlation are left out, so it may be off by a few powers of ten.", "at_100_C": {"easiest direction": {"r²SCAN": -20.9, "PBEsol": -25.2, "RPBE": -18.2, "spread": 7.0}, "perfect crystal": {"r²SCAN": -49.6, "PBEsol": -54.1, "RPBE": -46.3, "spread": 7.8}}, "at_400_C": {"easiest direction": {"r²SCAN": -5.6, "PBEsol": -8.0, "RPBE": -4.1, "spread": 3.9}, "perfect crystal": {"r²SCAN": -21.5, "PBEsol": -24.0, "RPBE": -19.6, "spread": 4.4}}}}, "structures": {"of": "Mo as an interstitial, or on a site beside an interstitial Ir atom, at the interface, relaxed in r²SCAN", "cell_A": [[10.8748, 0.0, 0.0], [-5.4374, 9.4178, 0.0], [0.0246, 1.0838, 21.7513]], "interface_at_z_A": 10.88, "symbols": "Ti Ti Ti Ti Ti Ti Ti Ti Ti Ti Ti Ti Ti N N N N N N N N N N N N N Ir Ir Ir Ir Ir Ir Ir Ir Ir Ir Ir Ir Ir Ir Ir Ir N N N N N N N N N N N N N Ti Ti Ti Ti Ti Ti Ti Ti Ti Ti Ti Ti Ti N N N N N N N N N N N N N Ti Ti Ti Ti Ti Ti Ti Ti Ti Ti Ti Ti Ti N N N N N N N N N N N N N Ir Ir Ir Ir Ir Ir Ir Ir Ir Ir Ir Ir Ir Ir Ir Ir Ir Ir Ir Ir Ir Ir Ir Ir Ir Ir Ir Ir Ir Ir Ir Ir Ir Ir Ir Ir Ir Ir Ir Ir Ir Ir Ir Ir Ir Ir Ir Ir Ir Ir Ir Ir Ir Ir Ir Ir Ir Ir Ir Ir Ir Ir Ir Ir Ir Ir Ir Ir Ir Ir Ir Ir Ir Ir Ir Ir Ir Mo", "lowest_form_A": [[-1.74, 6.81, 17.89], [-3.87, 8.96, 17.81], [6.26, 5.95, 17.87], [-0.41, 1.74, 17.83], [4.16, 8.18, 17.8], [3.39, 5.27, 17.8], [8.43, 3.88, 17.87], [7.55, 0.94, 17.8], [1.25, 7.51, 17.8], [0.48, 4.67, 17.81], [5.47, 3.04, 17.79], [-0.9, 9.64, 17.83], [2.5, 2.42, 17.76], [-3.46, 7.29, 18.78], [5.38, 9.48, 18.75], [4.62, 6.47, 18.8], [8.8, 2.2, 18.81], [2.51, 8.69, 18.97], [1.76, 5.81, 18.75], [6.7, 4.22, 18.77], [5.82, 1.37, 18.75], [-0.46, 7.97, 18.8], [-1.16, 5.14, 18.77], [3.79, 3.55, 18.68], [-2.59, 10.16, 18.69], [0.88, 2.96, 18.69], [5.29, 10.16, 20.67], [9.23, 3.09, 20.64], [7.95, 5.56, 20.82], [6.76, 7.88, 20.67], [-2.85, 10.26, 20.67], [1.11, 3.15, 20.68], [-0.32, 5.43, 20.66], [-1.41, 7.91, 20.64], [-0.14, 10.37, 20.66], [3.84, 3.27, 20.67], [2.39, 5.57, 20.67], [1.18, 7.92, 20.71], [2.51, 10.25, 20.71], [6.53, 3.37, 20.66], [5.17, 5.69, 20.64], [3.86, 7.93, 20.71], [8.75, 2.16, 11.77], [6.57, 4.33, 11.76], [5.88, 1.47, 11.76], [4.62, 6.56, 11.74], [3.79, 3.56, 11.65], [3.0, 0.7, 11.87], [2.53, 8.68, 11.76], [1.66, 5.74, 11.84], [0.79, 2.87, 11.81], [5.44, 9.46, 11.76], [-0.37, 7.93, 11.9], [-1.31, 5.08, 11.91], [-3.32, 7.26, 11.9], [-0.87, 3.35, 12.77], [7.88, 5.56, 12.79], [7.13, 2.69, 12.79], [5.84, 7.76, 12.78], [4.95, 4.94, 12.76], [4.19, 1.88, 12.87], [3.77, 9.91, 12.78], [2.91, 7.0, 12.73], [2.11, 4.03, 12.7], [1.28, 1.16, 12.74], [0.88, 9.18, 12.79], [0.0, 6.22, 12.78], [-2.04, 8.43, 12.78], [8.36, 3.86, 14.11], [6.26, 6.03, 14.09], [5.44, 3.13, 14.08], [4.18, 8.22, 14.07], [3.35, 5.3, 14.06], [2.51, 2.42, 14.08], [7.53, 0.96, 14.08], [1.27, 7.49, 14.09], [0.42, 4.58, 14.1], [-0.43, 1.69, 14.08], [-0.83, 9.64, 14.12], [-1.69, 6.74, 14.14], [-3.77, 8.93, 14.11], [-1.27, 5.07, 15.32], [-3.38, 7.24, 15.32], [6.67, 4.31, 15.3], [5.4, 9.45, 15.29], [4.61, 6.55, 15.29], [3.79, 3.63, 15.26], [8.75, 2.15, 15.3], [2.53, 8.68, 15.29], [1.72, 5.8, 15.28], [0.83, 2.9, 15.26], [5.87, 1.4, 15.3], [-0.4, 7.96, 15.32], [-2.51, 10.13, 15.28], [7.94, 5.55, 16.52], [5.83, 7.73, 16.5], [5.02, 4.82, 16.48], [3.76, 9.9, 16.51], [2.93, 7.01, 16.5], [2.1, 4.11, 16.44], [7.12, 2.64, 16.5], [0.84, 9.16, 16.51], [0.02, 6.28, 16.49], [-0.84, 3.39, 16.48], [4.18, 1.91, 16.45], [-2.1, 8.44, 16.49], [1.24, 1.21, 16.45], [-4.26, 8.4, 1.11], [-0.23, 1.31, 1.11], [-1.6, 3.64, 1.14], [-2.89, 6.07, 1.15], [-1.56, 8.42, 1.11], [2.49, 1.34, 1.1], [1.11, 3.66, 1.11], [-0.2, 6.03, 1.11], [1.13, 8.41, 1.14], [5.19, 1.37, 1.11], [3.83, 3.71, 1.12], [2.49, 6.03, 1.14], [3.87, 8.4, 1.13], [7.89, 1.32, 1.1], [6.53, 3.72, 1.15], [5.22, 6.08, 1.1], [-2.94, 7.62, 3.35], [1.13, 0.56, 3.33], [-0.24, 2.9, 3.33], [-1.58, 5.26, 3.35], [-0.21, 7.62, 3.34], [3.84, 0.56, 3.35], [2.48, 2.91, 3.34], [1.14, 5.26, 3.32], [2.5, 7.62, 3.32], [6.57, 0.55, 3.32], [5.21, 2.9, 3.35], [3.86, 5.27, 3.34], [5.22, 7.62, 3.32], [9.29, 0.55, 3.33], [7.93, 2.9, 3.34], [6.58, 5.26, 3.33], [-1.58, 6.84, 5.55], [-2.96, 9.2, 5.56], [1.13, 2.13, 5.57], [-0.21, 4.48, 5.55], [1.14, 6.84, 5.55], [-0.24, 9.19, 5.56], [3.84, 2.13, 5.56], [2.5, 4.49, 5.54], [3.86, 6.83, 5.56], [2.49, 9.18, 5.56], [6.56, 2.12, 5.57], [5.23, 4.48, 5.55], [6.58, 6.82, 5.55], [5.21, 9.18, 5.56], [9.29, 2.11, 5.56], [7.95, 4.47, 5.56], [-0.21, 6.07, 7.77], [-1.64, 8.41, 7.78], [2.44, 1.38, 7.8], [1.2, 3.75, 7.78], [2.53, 6.09, 7.77], [1.11, 8.43, 7.78], [5.15, 1.37, 7.8], [3.89, 3.73, 7.73], [5.22, 6.0, 7.76], [3.87, 8.4, 7.78], [7.93, 1.31, 7.76], [6.58, 3.64, 7.79], [-2.93, 6.02, 7.76], [-4.34, 8.38, 7.78], [-0.25, 1.34, 7.78], [-1.55, 3.66, 7.77], [1.22, 5.4, 9.92], [-0.29, 7.69, 9.93], [3.61, 0.6, 9.96], [2.73, 3.19, 9.9], [2.51, 7.81, 9.94], [6.41, 0.61, 9.92], [6.7, 5.12, 9.89], [5.13, 7.36, 9.95], [-4.61, 9.81, 9.96], [8.13, 2.71, 9.93], [-1.49, 5.21, 9.93], [-3.03, 7.54, 9.94], [0.0, 2.92, 9.95], [5.35, 2.95, 10.38]], "top_of_the_easiest_route_A": [[-1.74, 6.81, 17.89], [-3.87, 8.96, 17.81], [6.26, 5.95, 17.87], [-0.41, 1.74, 17.83], [4.16, 8.18, 17.8], [3.39, 5.27, 17.8], [8.43, 3.88, 17.87], [7.55, 0.94, 17.8], [1.25, 7.51, 17.8], [0.48, 4.67, 17.81], [5.47, 3.04, 17.79], [-0.9, 9.64, 17.83], [2.5, 2.42, 17.76], [-3.46, 7.29, 18.78], [5.38, 9.48, 18.75], [4.62, 6.47, 18.8], [8.8, 2.2, 18.81], [2.51, 8.69, 18.97], [1.76, 5.81, 18.75], [6.7, 4.22, 18.77], [5.82, 1.37, 18.75], [-0.46, 7.97, 18.8], [-1.16, 5.14, 18.77], [3.79, 3.55, 18.68], [-2.59, 10.16, 18.69], [0.88, 2.96, 18.69], [5.29, 10.16, 20.67], [9.23, 3.09, 20.64], [7.95, 5.56, 20.82], [6.76, 7.88, 20.67], [-2.85, 10.26, 20.67], [1.11, 3.15, 20.68], [-0.32, 5.43, 20.66], [-1.41, 7.91, 20.64], [-0.14, 10.37, 20.66], [3.84, 3.27, 20.67], [2.39, 5.57, 20.67], [1.18, 7.92, 20.71], [2.51, 10.25, 20.71], [6.53, 3.37, 20.66], [5.17, 5.69, 20.64], [3.86, 7.93, 20.71], [8.61, 2.12, 11.75], [6.62, 4.46, 11.86], [5.92, 1.42, 11.72], [4.57, 6.57, 11.8], [3.66, 3.69, 11.73], [2.87, 0.7, 11.81], [2.47, 8.63, 11.79], [1.62, 5.78, 11.84], [0.7, 2.83, 11.82], [5.4, 9.46, 11.89], [-0.38, 7.96, 11.87], [-1.32, 5.08, 11.92], [-3.35, 7.29, 11.88], [-0.95, 3.33, 12.77], [7.89, 5.61, 12.82], [7.02, 2.78, 12.78], [5.83, 7.75, 12.78], [4.89, 4.89, 12.73], [4.17, 1.95, 12.56], [3.75, 9.89, 12.95], [2.87, 7.0, 12.82], [1.98, 4.07, 12.68], [1.23, 1.18, 12.8], [0.8, 9.22, 12.84], [-0.04, 6.26, 12.79], [-2.06, 8.46, 12.76], [8.32, 3.86, 14.11], [6.24, 6.06, 14.13], [5.38, 3.14, 14.05], [4.15, 8.21, 14.12], [3.32, 5.31, 14.08], [2.48, 2.42, 14.06], [7.49, 0.96, 14.11], [1.23, 7.49, 14.12], [0.37, 4.59, 14.11], [-0.47, 1.71, 14.11], [-0.87, 9.68, 14.07], [-1.7, 6.78, 14.14], [-3.79, 8.94, 14.12], [-1.29, 5.08, 15.32], [-3.38, 7.27, 15.32], [6.66, 4.36, 15.31], [5.38, 9.44, 15.32], [4.59, 6.56, 15.31], [3.75, 3.62, 15.22], [8.71, 2.16, 15.31], [2.48, 8.68, 15.34], [1.68, 5.79, 15.29], [0.77, 2.9, 15.27], [5.84, 1.41, 15.28], [-0.41, 7.94, 15.33], [-2.5, 10.14, 15.25], [7.92, 5.56, 16.53], [5.82, 7.73, 16.51], [5.0, 4.82, 16.47], [3.74, 9.9, 16.52], [2.91, 7.0, 16.51], [2.08, 4.11, 16.44], [7.09, 2.65, 16.49], [0.82, 9.17, 16.51], [-0.01, 6.29, 16.5], [-0.86, 3.39, 16.49], [4.16, 1.92, 16.44], [-2.11, 8.46, 16.49], [1.23, 1.22, 16.45], [-4.25, 8.39, 1.11], [-0.22, 1.3, 1.11], [-1.59, 3.64, 1.14], [-2.88, 6.06, 1.14], [-1.54, 8.41, 1.11], [2.51, 1.33, 1.1], [1.12, 3.65, 1.1], [-0.18, 6.02, 1.1], [1.14, 8.4, 1.13], [5.2, 1.36, 1.11], [3.84, 3.7, 1.11], [2.5, 6.02, 1.13], [3.88, 8.39, 1.13], [7.9, 1.32, 1.11], [6.54, 3.72, 1.15], [5.24, 6.07, 1.1], [-2.92, 7.61, 3.34], [1.15, 0.55, 3.32], [-0.21, 2.9, 3.32], [-1.55, 5.25, 3.34], [-0.19, 7.6, 3.33], [3.87, 0.54, 3.34], [2.52, 2.89, 3.32], [1.17, 5.26, 3.32], [2.52, 7.61, 3.32], [6.59, 0.53, 3.33], [5.24, 2.89, 3.33], [3.89, 5.26, 3.32], [5.24, 7.61, 3.31], [9.31, 0.54, 3.32], [7.95, 2.89, 3.33], [6.61, 5.26, 3.34], [-1.55, 6.82, 5.55], [-2.93, 9.18, 5.56], [1.19, 2.11, 5.53], [-0.16, 4.47, 5.52], [1.18, 6.83, 5.54], [-0.19, 9.16, 5.56], [3.89, 2.1, 5.55], [2.55, 4.46, 5.53], [3.89, 6.81, 5.55], [2.53, 9.18, 5.57], [6.6, 2.1, 5.54], [5.26, 4.45, 5.53], [6.6, 6.82, 5.55], [5.24, 9.18, 5.56], [9.34, 2.11, 5.53], [7.98, 4.46, 5.55], [-0.17, 6.07, 7.76], [-1.6, 8.4, 7.79], [2.52, 1.36, 7.77], [1.24, 3.71, 7.76], [2.56, 6.05, 7.76], [1.16, 8.42, 7.78], [5.23, 1.29, 7.75], [3.93, 3.69, 7.72], [5.27, 5.96, 7.75], [3.92, 8.39, 7.8], [7.97, 1.32, 7.75], [6.62, 3.62, 7.76], [-2.91, 6.02, 7.76], [-4.3, 8.39, 7.8], [-0.16, 1.37, 7.72], [-1.48, 3.7, 7.7], [1.22, 5.32, 9.92], [-0.27, 7.71, 9.91], [3.57, 0.53, 9.95], [2.86, 3.14, 9.95], [2.53, 7.51, 9.91], [5.55, 2.42, 10.02], [6.63, 5.02, 9.95], [5.1, 7.16, 9.98], [-5.98, 9.71, 9.99], [8.2, 2.95, 9.82], [-1.45, 5.24, 9.94], [-3.01, 7.49, 9.94], [0.06, 2.89, 9.93], [8.03, 0.57, 10.34]]}, "run_times": ["search for forms and paths on the learned potential PET-MAD, 33 runs (107 to 185 atoms): 2 to 2,182 s each on 8 vCPUs (AMD EPYC, AMD EPYC 9755, Intel Xeon).", "search for forms and paths on the learned potential PET-MAD, 3 runs (183 to 185 atoms): 109 to 9,205 s each on 16 vCPUs (AMD EPYC, AMD EPYC 9755, Intel Xeon).", "force constants on the learned potential PET-MAD, from which DFT's optimiser starts, 34 runs (183 to 185 atoms): 58 to 574 s each on 8 vCPUs (AMD EPYC, AMD EPYC 9755, Intel Xeon).", "r²SCAN relaxations of forms, paths and saddles in the DFT code, 43 runs (183 to 185 atoms): 14 to 262 s each on one H100.", "r²SCAN single point, with a search for lower electronic states, in the DFT code, 30 runs (107 to 185 atoms): 45 to 81 s each on one H100.", "PBEsol stresses of the perfect crystal, for its lattice, in the DFT code (1 atoms): 5 s on 16 vCPUs (AMD EPYC).", "PBEsol single point, with a search for lower electronic states, in the DFT code, 13 runs (107 to 185 atoms): 23 to 38 s each on one H100.", "RPBE stresses of the perfect crystal, for its lattice, in the DFT code (1 atoms): 5 s on 16 vCPUs (AMD EPYC).", "RPBE single point, with a search for lower electronic states, in the DFT code, 13 runs (107 to 185 atoms): 26 to 63 s each on one H100.", "r²SCAN single point, with a search for lower electronic states, in the DFT code, 2 runs (108 to 184 atoms): 49 to 69 s each on one H200.", "PBEsol single point, with a search for lower electronic states, in the DFT code, 2 runs (108 to 184 atoms): 20 to 37 s each on one H200.", "RPBE single point, with a search for lower electronic states, in the DFT code, 2 runs (108 to 184 atoms): 27 to 37 s each on one H200.", "r²SCAN relaxations of forms, paths and saddles in the DFT code, 7 runs (107 to 108 atoms): 246 to 1,227 s each on 8 vCPUs (AMD EPYC, AMD EPYC 9755, Intel Xeon, Intel Xeon Platinum 8488C)."]}